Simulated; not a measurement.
{"formula": "LiAlP2S6", "space_group": "C2/c", "property": "Seebeck coefficient against doping and temperature", "of": {"carriers": "electrons"}, "method": {"name": "Boltzmann equation at a constant relaxation time, on r²SCAN's bands with spin–orbit coupling and without rVV10", "program": "The DFT code and BoltzTraP2 26.3.1", "known_error": "In our only tests with gaps over 1 eV in r²SCAN, on three oxides and TiCoSb, whose gaps reach 2.2 eV, it fell short of all 14 measured coefficients, typically by a third. Our checks add no k-points between the lines that a note describes, so a value can occasionally be off by several times what they show, above all where many bands cross near an edge, as in a supercell."}, "notes": ["Each mass is that of one parabolic band with as many electrons and the same conductivity or Seebeck coefficient.", "The values without an axis are for grains of all orientations side by side. In so low a symmetry the axes are the conductivity's principal ones, which are found anew at each doping and temperature.", "While one sign of carrier conducts, the coefficient depends on how the relaxation time changes with energy, and not on its length. The second set of values has scattering in proportion to the density of states, which in doped crystals missed measurements by more, nearly always falling short, and sometimes had the wrong sign.", "The highest power factor is sought among the dopings of 10¹⁷ to 10²¹ per cm³ that give the coefficient the carriers' own sign, and leave the Fermi level within 0.5 eV of the gap.", "Doping only moves the Fermi level in the static crystal's bands, which is crude at 10²¹ per cm³. Phonon drag and polarons are left out, and whether the crystal can be so doped or so heated isn't calculated.", "The remaining notes are on the crystal's structure and ground state.", "A real form can lie above another if it is made at high pressure or temperature. DFT can also misrank two forms, as r²SCAN puts rutile above anatase, and hcp Co above bcc.", "The gap in r²SCAN+rVV10 is typically 20 to 30% too narrow, by our tests."], "caution": "The crystal's structure or ground state is in some doubt; see the notes after the results.", "values": {"net_doping_per_cm3": [1e+18, 1e+19, 1e+20, 1e+21], "seebeck_coefficient_microvolt_per_K": {"300 K": [-624, -426, -229, -54], "600 K": [-685, -486, -288, -96], "900 K": [-718, -520, -322, -126]}, "seebeck_coefficient_with_scattering_by_density_of_states_microvolt_per_K": {"300 K": [-610, -412, -219, -51], "600 K": [-676, -477, -280, -88], "900 K": [-706, -508, -309, -109]}, "seebeck_coefficient_by_axis_microvolt_per_K": {"best conducting": {"300 K": [-623, -425, -228, -53], "600 K": [-683, -484, -286, -93], "900 K": [-715, -517, -318, -121]}, "second": {"300 K": [-632, -436, -248, -73], "600 K": [-714, -516, -317, -119], "900 K": [-747, -549, -350, -150]}, "third": {"300 K": [-625, -426, -221, -25], "600 K": [-663, -464, -266, -72], "900 K": [-707, -509, -312, -138]}}, "conductivity_over_relaxation_time_1e18_per_ohm_m_s": {"300 K": [0.029, 0.29, 2.9, 27], "600 K": [0.028, 0.28, 2.7, 26], "900 K": [0.026, 0.26, 2.6, 24]}, "conductivity_over_relaxation_time_by_axis_1e18_per_ohm_m_s": {"best conducting": {"300 K": [0.072, 0.72, 7.2, 66], "600 K": [0.068, 0.68, 6.8, 63], "900 K": [0.064, 0.64, 6.4, 58]}, "second": {"300 K": [0.0073, 0.073, 0.75, 9.9], "600 K": [0.0086, 0.086, 0.88, 10], "900 K": [0.0094, 0.094, 0.95, 10]}, "third": {"300 K": [0.0067, 0.067, 0.65, 4.7], "600 K": [0.0057, 0.057, 0.56, 4.1], "900 K": [0.0049, 0.049, 0.48, 4.0]}}, "fermi_level_above_the_conduction_band_bottom_eV": {"300 K": [-0.13, -0.07, 0.0, 0.14], "600 K": [-0.3, -0.18, -0.06, 0.13], "900 K": [-0.49, -0.31, -0.13, 0.11]}, "conductivity_mass_in_electron_masses": {"300 K": [0.98, 0.98, 0.99, 1.1], "600 K": [1.0, 1.0, 1.0, 1.1], "900 K": [1.1, 1.1, 1.1, 1.2]}, "seebeck_mass_in_electron_masses": {"300 K": [2.8, 2.7, 2.6, 1.8], "600 K": [2.2, 2.2, 2.1, 1.7], "900 K": [1.9, 1.9, 1.9, 1.6]}, "highest_power_factor_over_relaxation_time_1e10_W_per_m_K2_s": {"300 K": 17, "600 K": 31, "900 K": 43}, "doping_at_that_power_factor_per_cm3": {"300 K": 2e+20, "600 K": 4e+20, "900 K": 5e+20}, "seebeck_coefficient_at_that_power_factor_microvolt_per_K": {"300 K": -168, "600 K": -173, "900 K": -177}, "gap_of_these_bands_eV": 3.06}, "structure": {"cell": {"a": 6.762, "b": 10.319, "c": 11.771, "beta": 94.5}, "sites": [["Li", "4e", 0, 0.1514, 0.25], ["Al", "4e", 0, 0.5162, 0.25], ["P", "8f", 0.1501, 0.1625, 0.7194], ["S", "8f", 0.1509, 0.3304, 0.6283], ["S", "8f", 0.1562, 0.3456, 0.14], ["S", "8f", 0.1946, 0.0036, 0.624]], "relaxed_in": "r²SCAN+rVV10", "starting_structure": "a calculated one from the Materials Project"}, "ground_state": {"method": "r²SCAN+rVV10", "program": "dft", "energy_above_hull_meV_per_atom": 7, "magnetic_order": "none"}, "notes_on_the_results": {"notes": ["The bands have a gap of 3.06 eV, against a gap of 3.06 eV without spin–orbit coupling.", "Within 0.3 eV of their bottom, the conduction bands have minima at the zone-boundary point k = (0, 1, 0.5) (one valley, shared by 2 bands). Here k is in the reciprocal axes of the conventional cell. Valleys with a barrier of under 15 meV between them count as one. Where two bands cross, the interpolation can make the crossing look like a valley.", "The sums count the calculated bands' states within 1.2 eV of the band edges, with BoltzTraP2's limit on the Fermi function's argument (fd._FD_XMAX) set to 60. For the second set, our script finds the mean squared velocity at each energy in bins of 0.005 meV, on up to eight randomly shifted k-meshes.", "BoltzTraP2 interpolated the bands from 603 k-points that symmetry leaves distinct, and misses further points near the edges by about 1 meV. The crystal's lattice planes lie up to 11.7 Å apart, so each k-point near a band edge was put on a line of 12 across the zone, at right angles to those planes. As a check, the sums were repeated with lines of half as many, and with a Fourier series that is smoother from one line to the next, each time with other random shifts. That changes the given tables of Seebeck coefficients and conductivities by 3% or less, with a coefficient's size taken as at least 86 μV/K and at most 500.", "The remaining notes are on the crystal's structure and ground state.", "The crystal lies 7 meV per atom above another structure of this formula, one from our own calculations in space group C2."]}, "run_times": {"this_property": ["r²SCAN single point (20 atoms, 24 k-points): 6 s on 4 vCPUs (AMD EPYC).", "r²SCAN single point (20 atoms, 108 k-points): 8 s on 16 vCPUs (AMD EPYC).", "r²SCAN single point with band energies, 3 runs (20 atoms, 24 k-points): from 7 s (bands at 51 k-points) to 13 s (bands at 82 k-points) on 16 vCPUs (AMD EPYC), summing to 27 s.", "r²SCAN+SOC single point with band energies, 3 runs (20 atoms, 24 k-points): from 20 s (bands at 34 k-points) to 75 s (bands at 166 k-points) on 16 vCPUs (AMD EPYC), summing to 2.7 min.", "r²SCAN+SOC single point with band energies (20 atoms, 24 k-points, bands at 235 k-points): 5.0 min on 16 vCPUs (Intel Xeon).", "BoltzTraP2, band interpolation and Boltzmann transport, 3 runs (20 atoms, 18 bands): from 16 s (603 irreducible k-points) to 20 s (426 irreducible k-points) on 4 vCPUs, summing to 56 s.", "BoltzTraP2, band interpolation and search for valleys (20 atoms, 18 bands, 374 irreducible k-points): 2 s on 4 vCPUs (Intel Xeon).", "Together these used 2.3 vCPU-hours."]}}